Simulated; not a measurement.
{"formula": "AgGeO3", "space_group": "Pmma", "property": "magnetic ground state among collinear orders", "method": {"name": "r²SCAN+rVV10", "program": "dft", "known_error": "On insulators without a U in our tests, it told rightly whether a magnet has a net moment or is an antiferromagnet in 124 of 135, missed measured ordered moments by 0.4 μB on average, and gave an order to 9 of 22 that really have none. Its competing phases and elements may have used any of our builds. Put on one zero, their energies agreed within 0.13 meV per atom in nine of ten, but about one magnetic run in fifty ended in another state."}, "notes": ["The moments are spins alone, and a site's is that within a sphere whose radius is about 0.4 of its atom's shortest bond.", "Without a U, the gap in r²SCAN+rVV10 of a compound with moments on an open d shell can be several times too narrow."], "caution": "Some of these results are doubtful; see the notes after them.", "structure": {"cell": {"a": 10.714, "b": 3.172, "c": 3.759}, "sites": [["Ag", "2a", 0, 0, 0], ["Ge", "2f", 0.25, 0.5, 0.4265], ["O", "2e", 0.25, 0, 0.6547], ["O", "4j", 0.1094, 0.5, 0.19]], "relaxed_in": "r²SCAN+rVV10", "starting_structure": "a calculated one from the Alexandria database"}, "values": {"magnetic_order": "antiferromagnetic", "kind_of_order_is_decided_in_this_method": true, "net_moment_μB_per_formula_unit": 0.0, "site_moments_μB": {"Ag": [0.4, -0.4]}, "list_of_orders": [{"order": "the ground state's order (spins opposed in all of the Ag–Ag pairs at 3.21 Å, none at 3.65 Å and all at 5.40 Å)", "energy_meV_per_magnetic_atom": -42}, {"order": "spins opposed in all of the Ag–Ag pairs at 3.21 Å, all at 3.65 Å and all at 5.40 Å", "energy_meV_per_magnetic_atom": -41}, {"order": "spins opposed in all of the Ag–Ag pairs at 3.21 Å, all at 3.65 Å and half at 5.40 Å", "energy_meV_per_magnetic_atom": -38}, {"order": "spins opposed in all of the Ag–Ag pairs at 3.21 Å, none at 3.65 Å and half at 5.40 Å", "energy_meV_per_magnetic_atom": -37}, {"order": "no moments", "energy_meV_per_magnetic_atom": 0}]}, "ground_state": {"method": "r²SCAN+rVV10", "program": "dft", "energy_above_hull_meV_per_atom": 145}, "notes_on_the_results": {"notes": ["By their coarse meshes of k-points, the list's energies can be several meV off.", "The crystal's relaxation moved far from the starting structure.", "Started from a learned potential's guess instead, DFT relaxes the crystal into another form, with space group Pmma and 12.67 Å³ per atom, which is 10 meV per atom lower. That form is antiferromagnetic, with moments of up to 0.45 μB within atomic spheres.", "Another structure of this formula, one from the Materials Project in space group Pmma too but with its atoms arranged differently, lies 40 meV per atom below the crystal.", "Spins are opposed in all of the Ag–Ag pairs at 3.17 Å and in none at 3.76 Å. The spins form alternating (210) layers, 2.7 Å apart.", "This is the lowest state found from 22 collinear starts. The list's distances and energies, per Ag, are from rougher runs with fewer k-points, on the structure relaxed from parallel spins. With the two compared states relaxed and with the full k-points, this state lies 50 meV per Ag below the state without moments. The list leaves out further states, from −34 up. In the list, the state at 0 is a metal."]}}